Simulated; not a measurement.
{"formula": "MnIn2SnBr6", "space_group": "P2_1/c", "property": "relaxed structure and formation energy", "method": {"name": "r²SCAN+U+rVV10 (U = 1.7 eV on Mn)", "program": "dft", "known_error": "On oxides and halides with a U in our tests, it missed measured formation enthalpies by 0.03 eV per atom and volumes by 2% on average. Its competing phases and elements may have used any of our builds. Put on one zero, their energies agreed within 0.13 meV per atom in nine of ten, but about one magnetic run in fifty ended in another state."}, "notes": ["A learned potential took the relaxation's first steps, and DFT finished it. No distortion of lower symmetry was looked for, except any that an order of spins or orbitals brings, so the crystal may be unstable against one.", "The values with spin–orbit coupling rest on a further run, with no atom moved and the spins started along c. All the others leave it out.", "The hull is built from a list of measured and predicted phases of these elements, in the same method. Most of those were relaxed by a learned potential and then loosely by DFT, which in a few left the potential's cell as it was.", "The energies of the metals with a U, and of O₂, F₂ and Cl₂, each have a shift that is fitted to measured formation enthalpies.", "A label such as Br1 counts that element's sites, in the structure's order.", "Our list of phases has no other structure of this formula, so none was compared.", "Its gap is called direct or indirect in the zone of the magnetic cell, which is twice as large as the crystal's primitive cell and folds its bands.", "In our tests on five chlorides and bromides, the gap in r²SCAN with a U was up to 1.5 eV too narrow.", "r²SCAN+U+rVV10 can choose the wrong magnetic order, or give one to a crystal that really has none."], "structure": {"cell": {"a": 7.178, "b": 7.99, "c": 12.886, "beta": 122.92}, "sites": [["Mn", "2a", 0, 0, 0], ["In", "4e", 0.2886, 0.0917, 0.7511], ["Sn", "2d", 0.5, 0, 0.5], ["Br", "4e", 0.1296, 0.0215, 0.2387], ["Br", "4e", 0.2105, 0.7035, 0.0483], ["Br", "4e", 0.3596, 0.1723, 0.0443]], "relaxed_in": "r²SCAN+U+rVV10 (U = 1.7 eV on Mn)", "before_relaxation": {"source": "a calculated one from the Alexandria database", "space_group": "P2_1/c", "cell": {"a": 7.491, "b": 7.982, "c": 13.228, "beta": 124.25}, "sites": [["Mn", "2a", 0, 0, 0], ["In", "4e", 0.2781, 0.0825, 0.7501], ["Sn", "2d", 0.5, 0, 0.5], ["Br", "4e", 0.1355, 0.0214, 0.2361], ["Br", "4e", 0.2265, 0.7118, 0.0493], ["Br", "4e", 0.3418, 0.1815, 0.0459]]}}, "values": {"formation_energy_eV_per_atom": -0.888, "energy_above_hull_meV_per_atom": 42, "band_gap_eV": 2.44, "gap_is_direct": false, "least_direct_gap_eV": 2.53, "density_g_per_cm3": 4.73, "volume_Å3_per_atom": 31.02, "magnetic_order": "antiferromagnetic", "kind_of_order_is_decided_in_this_method": true, "net_moment_μB_per_formula_unit": 0.0, "formation_energy_with_spin_orbit_eV_per_atom": -0.879, "band_gap_with_spin_orbit_eV": 2.36, "dimensions_of_bonding": 3, "is_polar": false, "nearest_neighbours_Å": {"Mn–Br": 2.69, "Sn–Br": 2.95, "In–Br": 3.21}, "neighbours": {"Mn": "6 Br (4 at 2.69 and 2 at 2.70 Å) [MnBr₆ octahedron]", "In": "8 Br at 3.21 to 3.67 Å [1 more Br at 4.20 Å]", "Sn": "6 Br (2 at 2.95, 2 at 2.96 and 2 at 2.97 Å) [SnBr₆ octahedron, angles 85 to 95°]", "Br1": "1 Mn at 2.69 Å, 1 Sn at 2.95 Å and 2 In at 3.21 and 3.27 Å", "Br2": "1 Mn at 2.69 Å, 1 Sn at 2.96 Å (Mn–Br–Sn 144°) and 3 In (1 at 3.33, 1 at 3.49 and 1 at 3.67 Å)", "Br3": "1 Mn at 2.70 Å, 1 Sn at 2.97 Å and 3 In (1 at 3.25, 1 at 3.52 and 1 at 3.59 Å)"}, "lowest_mixture_of_other_formulas": [{"formula": "InBr3", "space_group": "C2/m", "share_of_atoms": 0.333, "formation_energy_eV_per_atom": -1.007, "structure_is_from": "the Materials Project"}, {"formula": "MnBr2", "space_group": "P-3m1", "share_of_atoms": 0.3, "formation_energy_eV_per_atom": -1.259, "structure_is_from": "the Materials Project"}, {"formula": "In7Br9", "space_group": "Pa-3", "share_of_atoms": 0.267, "formation_energy_eV_per_atom": -0.812, "structure_is_from": "the Materials Project"}, {"formula": "Sn", "share_of_atoms": 0.1}], "energy_above_that_mixture_meV_per_atom": 42}, "notes_on_the_results": {"notes": ["Through its 6 Br, Mn shares faces with 2 In, edges with 4 In, and corners with 2 In and 6 Sn. Through its 8 Br, In shares faces with 1 Mn and 1 Sn, edges with 2 Mn, 4 In and 2 Sn, and corners with 1 Mn, 6 In and 1 Sn. Through its 6 Br, Sn shares faces with 2 In, edges with 4 In, and corners with 6 Mn and 2 In.", "The formation energy is relative to Mn's fitted energy, fcc In, grey Sn and solid Br₂.", "Occupations of the d shells' natural orbitals, out of 1 for each spin, with U = 1.7 eV on Mn: Mn, majority 1.00 × 3, 0.99 × 2 and minority 0.10 × 2, 0.03 × 2, 0.02."]}, "run_times": {"relaxation_and_ground_state": ["The learned potential PET-OMat, first guess at the structure, which DFT may not use (20 atoms): 16 s on 4 vCPUs (AMD EPYC).", "r²SCAN+U+rVV10 single point, 8 runs (spin-polarised): from 7 s (20 atoms, 12 k-points, light settings) to 19 s (40 atoms, 9 k-points, light settings) on 16 vCPUs, summing to 1.7 min.", "r²SCAN+U+rVV10 single point (20 atoms, 12 k-points, spin-polarised, light settings): 20 s on 4 vCPUs (Intel Xeon).", "r²SCAN+U+rVV10 relaxation, 4 runs (spin-polarised): from 27 s to 55 s (both of those: 20 atoms, 72 k-points, 2 steps) on 16 vCPUs (Intel Xeon), summing to 2.6 min.", "r²SCAN+U+rVV10 relaxation (40 atoms, 36 k-points, spin-polarised, 2 steps): 8.5 min on 32 vCPUs (Intel Xeon).", "r²SCAN+U+rVV10 single point with band energies, 4 runs (40 atoms, spin-polarised): from 55 s (9 k-points, bands at 13 k-points) to 4.0 min (36 k-points, bands at 40 k-points) on 16 vCPUs (Intel Xeon), summing to 8.1 min.", "r²SCAN+U+rVV10+SOC single point with band energies (40 atoms, 9 k-points, bands at 13 k-points): 1.8 min on 16 vCPUs (Intel Xeon).", "Together these used 8.4 vCPU-hours."]}}